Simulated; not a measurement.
{"formula": "CoBr2", "space_group": "P-3m1", "property": "relaxed structure and ground state", "method": {"name": "r²SCAN", "program": "dft", "in_general": "The crystal is relaxed with density functional theory in a plane-wave PAW code, using r²SCAN, a meta-GGA functional, with spin. DFT starts from a learned potential's guess (PET-MAD or PET-OMat) where that lies near the starting structure, and from the starting structure too where the guess goes far. A few collinear magnetic orders are tried wherever a moment survives, and the relaxation keeps the starting symmetry unless such an order lowers it. All this is at 0 K, for perfectly ordered crystals, without zero-point energy, spin–orbit coupling, a Hubbard U or long-range dispersion forces."}, "values": {"volume_Å3_per_atom": 25.7, "density_g_per_cm3": 4.71, "formation_energy_eV_per_atom": -0.644, "cohesive_energy_eV_per_atom": 3.11, "band_gap_eV": 1.53, "least_direct_gap_eV": 1.59, "magnetic_order": "antiferromagnetic", "net_spin_moment_μB_per_formula_unit": 0.0, "largest_atomic_spin_moment_μB": 2.59}, "structure": {"cell": {"a": 3.746, "c": 6.346}, "sites": [["Co", "1a", 0, 0, 0], ["Br", "2d", "1/3", "2/3", 0.2244]], "relaxed_in": "r²SCAN", "starting_structure": "a calculated one from the Materials Project", "before_relaxation": {"space_group": "P-3m1", "cell": {"a": 3.743, "c": 6.413}, "sites": [["Co", "1a", 0, 0, 0], ["Br", "2d", "1/3", "2/3", 0.222]]}}, "measured": ["Measured at an unlisted temperature: a = 3.728 Å and c = 6.169 Å (Wilkinson et al., Physical Review, 1959; COD 9016149). The relaxed volume is 3.9% larger. Only the cell is compared, since that entry's coordinates are uncertain."], "notes_on_the_results": {"notes": ["Relaxed CoBr₂: space group P-3m1, 3 atoms in the primitive cell, 25.70 Å³ per atom, 4.71 g/cm³", "Neighbours: Co has 6 Br at 2.59 Å [CoBr₆ octahedron]. Br has 3 Co at 2.59 Å. The shortest Co–Co distance is 3.75 Å.", "The strongest bonds, judged by their lengths, form layers, and the shortest contact between those is Br–Br at 4.11 Å.", "Formation energy: −0.644 eV per atom, from ferromagnetic fcc Co (space group Fm-3m, lower in r²SCAN than its usual form) and solid Br₂ (space group Cmce).", "Magnetism: antiferromagnetic, with no net moment. Spins are parallel out to 3.75 Å, and opposed in all of the Co–Co pairs at 6.35 Å and in none at 6.49 Å. The spins form alternating (001) layers, 6.3 Å apart. The moments within atomic spheres, whose radii are about 0.4 of each atom's shortest bond and so grow with it, are Co ±2.59, Br ±0.14 μB.", "This is the lowest state found from seven collinear starts. On the structure relaxed from parallel spins, rougher runs with fewer k-points give the states these energies in meV per Co, by the share of Co–Co pairs that are opposed: this order (none at 3.75 Å, all at 6.38 Å and none at 6.49 Å), −2.1; parallel, 0; 2/3 at 3.75 Å, all at 6.38 Å and 1/3 at 6.49 Å, +2.1; 2/3 at 3.75 Å, none at 6.38 Å and 1/3 at 6.49 Å, +2.3. With each relaxed and with the full k-points, this state lies 2.2 meV per Co below parallel spins. The list leaves out further states, from +5.6 up.", "Band gap (r²SCAN): 1.53 eV, indirect. The least direct gap is 1.59 eV. That is in the zone of the magnetic cell, which is twice as large as the crystal's primitive cell and folds its bands."]}, "run_times": {"this_calculation": ["r²SCAN single point, 13 runs: from 1 s (3 atoms, 81 k-points, light settings) to 19 s (12 atoms, 48 k-points, spin-polarised, light settings) on 4 vCPUs (Intel Xeon), summing to 1.8 min.", "r²SCAN relaxation, 2 runs (3 atoms, spin-polarised): 26 s (576 k-points, 3 steps) and 43 s (144 k-points, 11 steps) on 4 vCPUs (Intel Xeon).", "r²SCAN relaxation (6 atoms, 288 k-points, spin-polarised, 6 steps): 68 s on 16 vCPUs (Intel Xeon).", "r²SCAN single point with band energies, 2 runs (6 atoms, 288 k-points, spin-polarised): 15 s (bands at 21 k-points) and 20 s (bands at 61 k-points) on 4 vCPUs (Intel Xeon).", "Together these used 32 vCPU-minutes."]}}